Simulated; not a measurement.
{"formula": "Ba5InGa2", "space_group": "I4/mcm", "property": "surface energy and work function", "of": {"face": "(1 1 2)", "terminations": ["2 Ba, with Ba at 0.74 Å beneath it as cut", "Ba, with 2 Ba at 0.37 Å beneath it as cut"]}, "method": {"name": "r²SCAN on a slab", "program": "dft", "known_error": "In our r²SCAN tests on four faces of Fe and Ni, work functions were 0.25 to 1.0 eV too low, and Fe's mean surface energy matched measurement; other magnets' are untested."}, "notes": ["The slab was started in the crystal's magnetic order, and no other was tried at the face.", "The surface stress is rough: in our test on one face of a metal, it went from 0.8 to 1.9 N/m with the mesh and the thickness.", "The slab's two sides differ, so its energy and stress are their means, and any pair of numbers is in the order of the terminations.", "The slab is bare and stoichiometric. A learned potential (PET-OMat) chose its cut and starting positions, from which r²SCAN relaxed it, with its middle held. A reconstruction may have been missed, and no other thickness was tried."], "caution": "Some of these results are doubtful; see the notes after them.", "values": {"mean_surface_energy_J_per_m2": 0.41, "work_function_eV": [2.1, 2.13], "mean_tensile_surface_stress_averaged_over_directions_N_per_m": 0.5, "outer_atoms_move_out_from_slab_middle_A": [{"Ba": -0.44}, {"Ba": -0.17}]}, "structure": {"cell": {"a": 8.832, "c": 17.444}, "sites": [["Ba", "4c", 0, 0, 0], ["Ba", "16l", 0.1823, 0.6823, 0.1405], ["In", "4a", 0, 0, 0.25], ["Ga", "8h", 0.4008, 0.9008, 0]], "relaxed_in": "r²SCAN", "starting_structure": "a calculated one from the Alexandria database", "slab": {"atoms": 48, "thickness_A": 15.2, "surface_cell": {"a": 10.73, "b": 12.49, "gamma": 90.0}}}, "ground_state": {"method": "r²SCAN", "program": "dft", "energy_above_hull_meV_per_atom": 16, "magnetic_order": "ferromagnetic"}, "notes_on_the_results": {"notes": ["The cut breaks 14.9 Ba–Ba (4.06 to 4.57 Å), 7.5 Ba–Ga (3.57 to 3.67 Å) and 4.5 Ba–In (3.76 to 4.36 Å) bonds per nm², for the two new faces together.", "Another cut of this face, which the learned potential puts about as low or lower, wasn't calculated to the end or failed a check.", "The remaining notes are on the crystal's structure and ground state.", "DFT often gives a metal weak moments that the real one lacks, so this one's may not be real."]}, "run_times": {"this_property": ["The learned potential PET-OMat, first guess at the structure, which DFT may not use (16 atoms): 9 s on 4 vCPUs (AMD EPYC).", "The learned potential PET-OMat, screening and relaxations of candidate slabs, 3 runs (at most 96 atoms): from 48 s (1 face) to 5.8 min (13 faces) on 16 vCPUs, summing to 7.7 min.", "r²SCAN relaxation in a fixed cell, 7 runs (spin-polarised, cell with vacuum): from 84 s (32 atoms, 25 k-points, 5 steps) to 20 min (64 atoms, 12 k-points, 10 steps) on 16 vCPUs, summing to 69 min.", "r²SCAN single point, 10 runs (spin-polarised): from 87 s (32 atoms, 49 k-points, cell with vacuum) to 18 min (32 atoms, 42 k-points, cell with vacuum) on 16 vCPUs, summing to 80 min.", "Together these used 42 vCPU-hours.", "These runs were for 6 cuts of its faces together."]}}